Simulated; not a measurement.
{"molecule": "YBr", "what": "How yttrium monobromide ionises, takes up an electron and breaks into ions, in the gas", "formula": "BrY", "about": "Each species is calculated as one molecule in vacuum, in its lowest form found. Molecules are chosen to fill series, and some have never been made.", "series": ["The ions of MBr, in the gas", "The ions of YX, in the gas", "The ions of YBrₙ, in the gas", "Ions by the loss of Br from MBr, in the gas", "Ions by the loss of X from YX, in the gas", "Ions by the loss of Br from YBrₙ, in the gas"], "method": {"program": "PySCF 2.15.1, with density fitting. Our own code converges most of its orbitals, by direct minimisation, moves the atoms, and does some of its sums in a faster order.", "structures": "Relaxed in ωB97X-D3(BJ) and def2-TZVP (def2-SVP on C and H past 12 atoms), with core potentials beyond Kr, and with diffuse s and p functions for an anion. Differences of its forces gave the harmonic vibrations. Hirshfeld's charges and spins rest on spherical, spin-restricted Hartree–Fock atoms in their ground configurations, with fractional fillings.", "search": "A neutral's shapes, conformers and spins were searched with the learned potential OrbMol-v2, and then with DFT. Each ion was relaxed in its likely spins, first in def2-SVP, from the neutral's structure, from forms that the potential proposed and, with up to 8 atoms, from stretched and bent ones. It's the lowest form that any start reached, even if its bonds changed. Other isomers weren't searched for, and may lie lower.", "energies": "Differences of single points on those structures, with all electrons and scalar relativity (X2C), in x2c-TZVPPall with diffuse s, p and d functions (on H, x2c-TZVPall with a diffuse s). Each electronic state is the lowest found in ωB97X-D3(BJ), and the other methods start from it. Open shells are unrestricted, and so is a singlet where that was found to lower it. The main method is ωB97M-V, whose VV10 term is added after convergence, and B2GP-PLYP is a double hybrid. Each species has the spin that is lowest in ωB97M-V, unless all three other functionals put another lower. PBE0, and r²SCAN more so, tend to spread a hole or an extra electron too widely, which makes such ions too stable. An anion counts only if it holds its electron, in ωB97M-V and at its own structure, since the energy of one that doesn't depends on the basis.", "CCSD(T)": "On BHandHLYP's determinant of the same state, in x2c-QZVPPall with diffuse s to f functions (on H, x2c-TZVPPall with diffuse s and p). The empty orbitals are cut to the natural ones with fillings over about 10⁻⁴, and MP2 adds the rest. The valence is correlated, with the outer core of groups 1 to 12 and the filled d shell of groups 13 and 14. It isn't extrapolated to a complete basis.", "shared_terms": "Every method's value includes the same spin–orbit shift, from two-component X2C with Boettger's screening, in a split-valence basis, with 30% exact and 70% non-collinear Slater exchange, whose spin part is scaled where a transition metal's spin would otherwise change. In tests that scaling itself lowered a state by up to 0.14 eV (2% of an ionisation energy), and which states had it isn't recorded. The shift can also miss much of a degenerate level's lowering, which matters most in small radicals of heavy metals. Adiabatic values and thresholds are for 0 K, with the same unscaled zero-point energies. Vertical ones have none. An affinity is positive where the anion lies below the neutral.", "neutrals_whose_search_was_refined_in_PBE0-D3(BJ)_in_dft": ["YBr"]}, "checks_against_measurements": ["On 24 measured vertical ionisation energies of transition metals' compounds (d⁰ and d¹⁰ halides and oxides, metallocenes and two carbonyls), ωB97M-V is off by a mean of 0.22 eV (2.3%), which passes the limit of 5% that was set beforehand, as do its trends. It had no case like this one, so this counts as unchecked.", "On 23 measured adiabatic ionisation energies of transition metals' compounds (small oxides, carbonyls, Cp compounds and three monofluorides), ωB97M-V is off by a mean of 0.22 eV (2.9%), which passes the limit of 5% that was set beforehand, as do its trends. It had no case like this one, so this counts as unchecked.", "On 36 measured adiabatic electron affinities of transition metals' compounds (mostly oxides and carbonyls, with only two halides), ωB97M-V is off by a mean of 0.20 eV (9.8%), which passes the limit of 12% that was set beforehand, as do its trends. It had no case like this one, so this counts as unchecked.", "On 14 measured vertical detachment energies (two thirds of them of metal halides' closed-shell anions), ωB97M-V is off by a mean of 0.13 eV (2.7%), but that is too few to judge. It gave no value for 1 more. Its mean signed error is -2.0%, and its largest is 0.22 eV. Its differences between related molecules are 17% off, and 5 of the 5 that are clearly not zero have the right sign. The other methods' mean errors are PBE0-D3(BJ) 11.1% on 14, r²SCAN-D4 15.0% on 14, B2GP-PLYP-D3(BJ) 5.4% on 14, CCSD(T) 1.2% on 14.", "On 16 measured thresholds of dissociative ionisation (of halomethanes, three hydrides and three carbonyls), ωB97M-V is off by a mean of 0.25 eV (2.1%), which passes the limit of 3% that was set beforehand, as do its trends. It had no case like this one, so this counts as unchecked.", "Vertical affinities and the other thresholds have no check of their own."], "check_of_the_search": "120 of these molecules, of up to 25 atoms, were drawn at random and calculated again from other starts, with twice the search. Of 63 main-group ones, 59 kept their ionisation energies and adiabatic affinity within 0.05 eV (about 0.5% of an ionisation energy), and in 1 a value changed by over 0.2 eV or only one search found the ion. Of 57 with a transition metal, 54 kept their ionisation energies and adiabatic affinity within 0.05 eV (about 0.5% of an ionisation energy), and in none a value changed by over 0.2 eV or only one search found the ion.", "check_in_a_second_code": "Psi4 1.11 repeated ωB97M-V's single points for 56 small molecules drawn at random, from its own first guess and with no search for the electronic state. Of 99 adiabatic ionisation energies and affinities, 88 agree within 0.02 eV (about 0.2% of an ionisation energy, or 1% of an affinity), and 9 differ by over 0.1 eV. In 8 of those Psi4's total energies are the higher, as they would be if it stopped in a higher state. The median difference is 0.3 meV. ", "doubts": ["One determinant may give only part of the spin–orbit lowering of the free Y, so thresholds that produce it may be too high.", "Some of these results are doubtful; see the notes after them."], "ionisation": {"vertical_ionisation_energy": {"eV": {"ωB97M-V": 6.58, "PBE0-D3(BJ)": 6.35, "r²SCAN-D4": 6.15, "B2GP-PLYP-D3(BJ)": 6.49, "CCSD(T)": 6.64}, "agreement": "They agree on its sign, and span 0.49 eV (7% of ωB97M-V's).", "of_which_eV": {"spin–orbit": 0.0}}, "adiabatic_ionisation_energy": {"eV": {"ωB97M-V": 6.55, "PBE0-D3(BJ)": 6.31, "r²SCAN-D4": 6.13, "B2GP-PLYP-D3(BJ)": 6.47, "CCSD(T)": 6.62}, "agreement": "They agree on its sign, and span 0.49 eV (7% of ωB97M-V's).", "of_which_eV": {"zero-point": 0.0, "spin–orbit": 0.0}}, "the_ion's_relaxation_from_the_neutral's_structure_in_ωB97M-V_eV": -0.03, "the_orbital_that_is_emptied_in_ωB97M-V": {"percent_on": {"Y 5s": 82, "Y 4d": 10, "beyond the free atoms' filled and partly filled shells": 6}, "rms_radius_Å": 2.1, "without_that_electron_it_is_a": "doublet"}}, "attachment": {"vertical_electron_affinity": {"eV": {"ωB97M-V": 0.46, "PBE0-D3(BJ)": 0.74, "r²SCAN-D4": 1.0, "B2GP-PLYP-D3(BJ)": 0.43, "CCSD(T)": 0.52}, "agreement": "They agree on its sign, and span 0.57 eV (124% of ωB97M-V's).", "of_which_eV": {"spin–orbit": 0.04}}, "adiabatic_electron_affinity": {"eV": {"ωB97M-V": 0.61, "PBE0-D3(BJ)": 0.85, "r²SCAN-D4": 1.11, "B2GP-PLYP-D3(BJ)": 0.57, "CCSD(T)": 0.67}, "agreement": "They agree on its sign, and span 0.54 eV (89% of ωB97M-V's).", "of_which_eV": {"zero-point": 0.0, "spin–orbit": 0.04}}, "anion's_vertical_detachment_energy": {"eV": {"ωB97M-V": 0.69, "PBE0-D3(BJ)": 0.96, "r²SCAN-D4": 1.21, "B2GP-PLYP-D3(BJ)": 0.65, "CCSD(T)": 0.73}, "agreement": "They agree on its sign, and span 0.56 eV (81% of ωB97M-V's).", "of_which_eV": {"spin–orbit": 0.04}}, "the_ion's_relaxation_from_the_neutral's_structure_in_ωB97M-V_eV": -0.14, "the_extra_electron's_orbital_in_the_relaxed_anion_in_ωB97M-V": {"percent_on": {"Y 4d": 79, "beyond the free atoms' filled and partly filled shells": 21}, "rms_radius_Å": 1.7, "without_that_electron_it_is_a": "singlet"}}, "breaking": {"a_threshold_is": "The least energy that an electron has to bring, for two parts at rest in their lowest forms. An ion can appear later than that, since no barrier or rate of breaking is calculated, and attachment happens only at the molecule's resonances, which aren't calculated either. A negative threshold means that the step gives out energy. To break a bond into neutrals or an ion pair, an electron usually has to excite the molecule first, which can take several eV more than the energy given. Only the breaks that are listed were calculated, and another, such as one within a ligand or the loss of H2 or HX, may need less.", "breaks": [{"parts": [{"species": "Y", "name": "yttrium atom", "spins": {"Y": "doublet", "Y⁺": "singlet"}, "in_ωB97M-V_eV": {"adiabatic ionisation energy": 6.17}, "notes": ["The lowest form found of Y⁻ doesn't hold its electron in ωB97M-V."]}, {"species": "Br", "name": "bromine atom", "spins": {"Br": "doublet", "Br⁺": "triplet", "Br⁻": "singlet"}, "in_ωB97M-V_eV": {"adiabatic ionisation energy": 11.71, "adiabatic electron affinity": 3.23}}], "thresholds": [{"bond dissociation energy at 0 K": "YBr → Y + Br", "eV": {"ωB97M-V": 4.44, "PBE0-D3(BJ)": 4.45, "r²SCAN-D4": 4.32, "B2GP-PLYP-D3(BJ)": 4.66, "CCSD(T)": 4.58}, "agreement": "They agree on its sign, and span 0.34 eV (8% of ωB97M-V's).", "of_which_eV": {"zero-point": -0.02, "spin–orbit": -0.19}}, {"dissociative ionisation": "e⁻ + YBr → Y⁺ + Br + 2 e⁻", "eV": {"ωB97M-V": 10.61, "PBE0-D3(BJ)": 10.7, "r²SCAN-D4": 10.48, "B2GP-PLYP-D3(BJ)": 10.78, "CCSD(T)": 10.7}, "agreement": "They agree on its sign, and span 0.30 eV (3% of ωB97M-V's).", "of_which_eV": {"zero-point": -0.02, "spin–orbit": -0.16}, "dissociation_energy_of_YBr⁺_into_these_in_ωB97M-V_eV": 4.05}, {"dissociative ionisation": "e⁻ + YBr → Y + Br⁺ + 2 e⁻", "eV": {"ωB97M-V": 16.15, "PBE0-D3(BJ)": 16.2, "r²SCAN-D4": 16.13, "B2GP-PLYP-D3(BJ)": 16.33, "CCSD(T)": 16.26}, "agreement": "They agree on its sign, and span 0.20 eV (1% of ωB97M-V's).", "of_which_eV": {"zero-point": -0.02, "spin–orbit": -0.24}, "dissociation_energy_of_YBr⁺_into_these_in_ωB97M-V_eV": 9.59}, {"dissociative attachment": "e⁻ + YBr → Y + Br⁻", "eV": {"ωB97M-V": 1.21, "PBE0-D3(BJ)": 1.19, "r²SCAN-D4": 0.99, "B2GP-PLYP-D3(BJ)": 1.43, "CCSD(T)": 1.32}, "agreement": "They agree on its sign, and span 0.44 eV (36% of ωB97M-V's).", "of_which_eV": {"zero-point": -0.02, "spin–orbit": -0.04}, "dissociation_energy_of_YBr⁻_into_these_in_ωB97M-V_eV": 1.82}, {"ion pair": "e⁻ + YBr → Y⁺ + Br⁻ + e⁻", "eV": {"ωB97M-V": 7.38, "PBE0-D3(BJ)": 7.44, "r²SCAN-D4": 7.15, "B2GP-PLYP-D3(BJ)": 7.55, "CCSD(T)": 7.43}, "agreement": "They agree on its sign, and span 0.40 eV (5% of ωB97M-V's).", "of_which_eV": {"zero-point": -0.02, "spin–orbit": -0.01}}]}], "notes": ["In ωB97M-V the lowest dissociative ionisation here is e⁻ + YBr → Y⁺ + Br + 2 e⁻, at 10.61 eV. It's the lowest in the other methods too."]}, "structures": [{"species": "YBr", "spin": "singlet", "spins_relaxed": ["singlet", "triplet"], "in_ωB97X-D3(BJ)": {"parts": [{"part": "Y", "count": 1, "Hirshfeld_charge_e": 0.26}, {"part": "Br", "count": 1, "distances_Å": {"Y–Br": 2.525}, "Hirshfeld_charge_e": -0.26}], "zero_point_energy_eV": 0.018, "harmonic_wavenumbers_cm⁻¹": "288", "atoms_Å": "Y 0.000 0.000 0.000; Br -2.079 0.537 1.329"}}, {"species": "YBr⁺", "spin": "doublet", "⟨S²⟩_in_ωB97M-V": 0.75, "starts_relaxed": {"by DFT": 4}, "in_ωB97X-D3(BJ)": {"parts": [{"part": "Y", "count": 1, "Hirshfeld_charge_e": 1.09, "Hirshfeld_spin": 0.98}, {"part": "Br", "count": 1, "distances_Å": {"Y–Br": 2.444}, "Hirshfeld_charge_e": -0.09, "Hirshfeld_spin": 0.02}], "zero_point_energy_eV": 0.021, "harmonic_wavenumbers_cm⁻¹": "335", "atoms_Å": "Y 0.000 0.000 0.000; Br -2.000 0.493 1.316"}}, {"species": "YBr⁻", "spin": "doublet", "⟨S²⟩_in_ωB97M-V": 0.76, "spins_relaxed": ["doublet", "quartet"], "starts_relaxed": {"by DFT": 5}, "in_ωB97X-D3(BJ)": {"parts": [{"part": "Y", "count": 1, "Hirshfeld_charge_e": -0.56, "Hirshfeld_spin": 0.98}, {"part": "Br", "count": 1, "distances_Å": {"Y–Br": 2.679}, "Hirshfeld_charge_e": -0.44, "Hirshfeld_spin": 0.02}], "zero_point_energy_eV": 0.013, "harmonic_wavenumbers_cm⁻¹": "215", "atoms_Å": "Y 0.000 0.000 0.000; Br -2.225 0.509 1.402"}}], "notes_on_the_results": {"doubts": ["The spin–orbit shift, which is only rough for a transition metal's ions, is 0.24 eV for e⁻ + YBr → Y + Br⁺ + 2 e⁻ (and over 0.1 eV for 2 more thresholds).", "The methods disagree on the spin of Y⁺: the triplet is lower in PBE0-D3(BJ) and r²SCAN-D4, by up to 0.10 eV. The relaxed Y⁺ is taken as the singlet in every method.", "In ωB97M-V, Y⁺ is a mixture of spins (⟨S²⟩ is 0.51, against 0.00 for a pure singlet), and no energy is corrected for that.", "In the reference determinant of B2GP-PLYP-D3(BJ), YBr⁻ at the neutral's structure is a mixture of spins (⟨S²⟩ is 0.91, against 0.75 for a pure doublet), which makes B2GP-PLYP-D3(BJ) less sure."]}, "run_times": ["ωB97X-D3(BJ) relaxations of a neutral species, with its vibrations, and its single points in four functionals and with spin–orbit coupling, and its ions at that structure, its Hartree–Fock orbitals and its dipole in small fields, in PySCF, 3 runs (1 to 2 atoms): 18 to 182 s each on 4 vCPUs (AMD EPYC).", "CCSD(T) in a quadruple-zeta basis, in PySCF, 8 runs (1 to 2 atoms): 13 to 109 s each on 4 vCPUs (AMD EPYC, Intel Xeon).", "ωB97X-D3(BJ) relaxations of a cation, with its vibrations, and its single points in four functionals and with spin–orbit coupling, in PySCF, 3 runs (1 to 2 atoms): 17 to 132 s each on 4 vCPUs (AMD EPYC).", "ωB97X-D3(BJ) relaxations of an anion, with its vibrations, and its single points in four functionals and with spin–orbit coupling, in PySCF, 2 runs (1 to 2 atoms): 22 to 156 s each on 4 vCPUs (AMD EPYC).", "ωB97X-D3(BJ) relaxations of an anion, in PySCF (1 atoms): 60 s on 4 vCPUs (AMD EPYC)."]}